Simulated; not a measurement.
{"formula": "Ag2NiScF7", "space_group": "Imm2", "property": "dielectric response", "method": {"name": "r²SCAN+U (U = 2.4 eV on Ni) finite displacements for the vibrations and the Born charges, by forces and Berry phases, and HSE06 perturbation theory for the electronic permittivity, at 0 K, in its magnetic order", "program": "dft", "known_error": "In our tests of this method on magnetic insulators in which HSE06 gave a value, most of them with a U, the electronic permittivity was typically 5% from the measured one (12 crystals, whose mean errors reached 10%), and the static one typically 7% (15, many measured at room temperature, whose mean errors reached 21%)."}, "notes": ["Perturbation theory here doesn't take r²SCAN with spin, so the electronic permittivity is HSE06's, on the same structure.", "The indices and the reflectance, at normal incidence, hold well below the gap and above the vibrations, and the polarisability is by Clausius and Mossotti's relation. A single permittivity is a mean over directions, and the single index and the reflectance follow from the mean electronic permittivity. The principal indices are listed lowest first, and the birefringence is their spread.", "Tensors have x along a and y in the plane of a and b, and a Born tensor is that of the atom at its site's listed position, with a row for each direction of the field. An element's sites are numbered in the structure's order.", "The listed frequencies are harmonic, at Γ and transverse, with each degenerate set given once. Stability away from Γ wasn't calculated.", "The static permittivity is for a cell that keeps its shape, so it leaves out any part from a piezoelectric strain.", "The remaining notes are on the crystal's structure and ground state.", "In our tests on five chlorides and bromides, the gap in r²SCAN with a U was up to 1.5 eV too narrow. We have tested no fluoride, whose gap may be several eV too narrow.", "r²SCAN+U can choose the wrong magnetic order, or give one to a crystal that really has none."], "caution": "Some of these results are doubtful; see the notes after them.", "values": {"static_permittivity": 10.9, "electronic_permittivity": 2.47, "ionic_permittivity": 8.39, "refractive_index": 1.57, "principal_refractive_indices": [1.563, 1.57, 1.583], "birefringence": 0.02, "reflectance_below_the_gap": 0.049, "electronic_polarisability_Å3_per_formula_unit": 11.9, "static_permittivity_tensor": [[7.52, 0, 0], [0, 14.5, 0], [0, 0, 10.5]], "electronic_permittivity_tensor": [[2.51, 0, 0], [0, 2.46, 0], [0, 0, 2.44]], "born_charges_e": [{"site": "Ag1", "mean": 1.37, "tensor": [[1.48, 0, 0.14], [0, 1.44, 0], [0.15, 0, 1.18]]}, {"site": "Ag2", "mean": 1.38, "tensor": [[1.44, 0, 0], [0, 1.29, 0.09], [0, 0.09, 1.41]]}, {"site": "Ni", "mean": 2.21, "tensor": [[2.17, 0, -0.04], [0, 2.22, 0], [0.05, 0, 2.25]]}, {"site": "Sc", "mean": 3.73, "tensor": [[3.88, 0, 0], [0, 3.73, -0.25], [0, -0.22, 3.57]]}, {"site": "F1", "mean": -1.15, "tensor": [[-1.63, 0, 0], [0, -0.9, 0], [0, 0, -0.91]]}, {"site": "F2", "mean": -1.16, "tensor": [[-1.59, 0, 0], [0, -1.03, 0], [0, 0, -0.87]]}, {"site": "F3", "mean": -1.27, "tensor": [[-0.99, 0, 0], [0, -1.23, 0.33], [0, 0.32, -1.6]]}, {"site": "F4", "mean": -1.26, "tensor": [[-1.02, 0, 0], [0, -1.18, 0.24], [0, 0.23, -1.58]]}, {"site": "F5", "mean": -1.25, "tensor": [[-1.38, 0.39, 0.22], [0.39, -1.3, -0.39], [0.21, -0.38, -1.06]]}, {"site": "F6", "mean": -1.25, "tensor": [[-1.29, -0.41, -0.18], [-0.41, -1.35, -0.29], [-0.17, -0.29, -1.11]]}], "infrared_active_frequencies_cm-1": [25, 25, 26, 49, 59, 63, 64, 68, 85, 92, 99, 106, 114, 138, 142, 143, 150, 154, 174, 175, 181, 184, 188, 192, 196, 202, 211, 227, 236, 251, 258, 271, 274, 289, 291, 329, 337, 354, 366, 379, 399, 401, 412, 416, 462, 484, 489, 512, 534, 541, 561], "permittivity_that_each_adds": [2.26, 0.01, 0.28, 0.97, 0.04, 0.05, 0.01, 0.43, 0.0, 0.39, 0.44, 0.01, 0.0, 0.2, 0.0, 0.12, 0.0, 0.2, 0.12, 0.33, 0.0, 0.27, 0.04, 0.0, 0.33, 0.15, 0.03, 0.06, 0.0, 0.31, 0.02, 0.0, 0.0, 0.0, 0.0, 0.01, 0.01, 0.17, 0.1, 0.01, 0.0, 0.0, 0.04, 0.31, 0.23, 0.26, 0.04, 0.1, 0.0, 0.01, 0.0], "other_optical_frequencies_cm-1": [2, 55, 63, 138, 147, 157, 173, 195, 205, 370, 433, 501], "highest_polar_longitudinal_frequency_cm-1": 593}, "structure": {"cell": {"a": 7.432, "b": 10.525, "c": 7.778}, "sites": [["Ag", "4c", 0.2421, 0, 0], ["Ag", "4d", 0, 0.2658, 0.2105], ["Ni", "4c", 0.2481, 0, 0.4618], ["Sc", "4d", 0, 0.2481, 0.7148], ["F", "2a", 0, 0, 0.371], ["F", "2b", 0, 0.5, 0.0482], ["F", "4d", 0, 0.1545, 0.944], ["F", "4d", 0, 0.3487, 0.4907], ["F", "8e", 0.1978, 0.1325, 0.6392], ["F", "8e", 0.1999, 0.3666, 0.7848]], "relaxed_in": "r²SCAN+U (U = 2.4 eV on Ni)", "starting_structure": "a calculated one from the Materials Cloud three-dimensional crystals database, as copied in the data set Massive Atomic Diversity"}, "ground_state": {"method": "r²SCAN+U", "program": "dft", "energy_above_hull_meV_per_atom": 14, "magnetic_order": "antiferromagnetic"}, "notes_on_the_results": {"notes": ["Of the 8.39 that the ions add to the mean permittivity, 2.26 comes from the vibration at 25 cm⁻¹ (kinetic energy 85% Ag) and 0.97 from that at 49 cm⁻¹ (80% Ag and 12% F). The polar vibrations' mean frequency, weighted by what each adds and taken over inverse squares, is 43 cm⁻¹.", "The lowest optical vibration's kinetic energy is 95% F, and the highest one's 100% F.", "The lowest frequency is too near zero to tell whether the crystal would distort, since for such a vibration a real one under 20 cm⁻¹ can't be told from an imaginary one.", "The stiffness against its softest strain is too small, or too uncertain, to tell whether the structure is mechanically stable.", "For comparison, the crystal was relaxed again and calculated wholly in PBEsol, with a U of 6.2 eV on Ni. Its volume there is 0.3% smaller. That gives a mean electronic permittivity of 2.86 and a static one of 12.7, with the lowest vibration at 26i cm⁻¹. That relaxation, and any run in PBEsol with phonons or Berry phases, count in this record's times, but not in its values."]}, "run_times": {"this_property": ["r²SCAN+U finite-difference Γ-point phonons with their ground state (22 atoms, 48 k-points, spin-polarised): 78 min on 16 vCPUs (AMD EPYC).", "r²SCAN+U single point with Berry-phase polarisation, 43 runs (22 atoms, 4×4×4 k-mesh, spin-polarised): 92 s to 3.2 min each on 16 vCPUs (AMD EPYC), summing to 98 min.", "HSE06 single point (22 atoms, 16 k-points, spin-polarised): 94 s on 16 vCPUs (AMD EPYC).", "HSE06 DFPT permittivity and Born charges with their ground state (22 atoms, 16 k-points, spin-polarised): 17 min on 32 vCPUs (AMD EPYC).", "PBEsol+U single point (22 atoms, 3×3×3 k-mesh, spin-polarised): 32 s on 4 vCPUs (AMD EPYC).", "PBEsol+U single point (22 atoms, 5×5×5 k-mesh, spin-polarised): 35 s on 16 vCPUs (AMD EPYC).", "PBEsol+U relaxation (22 atoms, 3×3×3 k-mesh, spin-polarised, 5 steps): 19 s on 16 vCPUs (AMD EPYC).", "PBEsol+U single point with band energies, 2 runs (22 atoms, 5×5×5 k-mesh, spin-polarised): 42 s (bands at 15 k-points) and 51 s (bands at 78 k-points) on 16 vCPUs (AMD EPYC).", "PBEsol+U DFPT Γ-point phonons, permittivity and Born charges with their ground state (22 atoms, 48 k-points, 96-point k-mesh for the field's response in a reduced basis, spin-polarised): 61 min on 16 vCPUs (AMD EPYC).", "Together these used 74 vCPU-hours."]}}